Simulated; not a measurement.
{"material": "amorphous Ti₆₉Nb₂₀Si₆La₅ oxide", "family": "optical oxide films and glasses", "design": {"base": "Ti", "second": "Nb", "second_percent": 20, "third": "La", "third_percent": 5, "fourth": "Si", "fourth_percent": 6}, "nominal_atomic_percent": {"La": 1.63, "Nb": 6.5, "O": 67.48, "Si": 1.95, "Ti": 22.44}, "method": "The learned potential PET-MAD-S 1.6 cooled 6 melts of about 99 atoms (starting temperature 2900 to 3200 K) at 64 to 70 K/ps, with its pressure corrected to DFT's, to 45% of their starting temperature, and then to 300 K in a few ps. r²SCAN+rVV10 then relaxed each glass's atoms and volume at 0 K. Springs kept the hot anions from pairing. So fast a quench leaves more disorder than a real glass has, and the composition may really crystallise or unmix. VASP then calculated the cells in r²SCAN+rVV10 at one k-point, without spin. A cell counts as relaxed if no force is over 0.15 eV/Å. A learned potential proposes how the ions follow a strain or a field, and directions in which it slides are pinned. That can leave one cell's modulus a fifth too high. The moduli are Voigt's averages, an upper bound. Neighbours are counted within 1.32 times the cation's usual distance to its three nearest anions, and their means are over the cations. The mean bond length averages each kind of bond's median. The formation energy is from the elements' crystals and molecules, whose runs had their own cutoff and k-meshes, with no correction. The electrons' responses are plain r²SCAN's. The spectrum is of independent electrons on a finer mesh, with the empty bands raised by HSE06's shift. Tauc's line is fitted where α is 30,000 to 200,000 per cm, and no gap is given where it ends well below the cells' lowest transitions. The index is at 633 nm, from ε∞ in a finite field, with that spectrum's dispersion.", "check_against_measurements": {"summary": "Against measurements on dense films and bulk glasses of oxides and oxynitrides, this method's mean error, and its root-mean-square error in a change, were: density 1% low and 5% (45 cases); Young's modulus 18% low and 21% (29 cases); index 1% high and 3% (34 cases); dielectric constant κ 3% low and 37% (76 cases); Tauc gap 13% low and 23% (31 cases, and 1 with no value). Over amorphous materials of all sorts, they were 1% high and 2% for 50 bond lengths, and 1% high and 13% for 53 coordination numbers. No formation energy or thermal conductivity was compared.", "properties": {"density": {"bar": "met", "least_change_taken_as_resolved": "12%"}, "Young's modulus": {"bar": "missed, with an error in a change of 21% (23% among films), against a bar of 11% and 64% for predicting no change", "least_change_taken_as_resolved": "26%"}, "refractive index": {"bar": "missed, with an error in a change of 4.1% among films, against a bar of 3.5% and 19% for predicting no change", "least_change_taken_as_resolved": "7%"}, "dielectric constant κ": {"bar": "missed, with an error in a change of 37% (45% among films), against a bar of 15% and 90% for predicting no change", "least_change_taken_as_resolved": "57%"}, "Tauc gap": {"bar": "missed, with an error in a change of 23%, against a bar of 9% and 39% for predicting no change", "least_change_taken_as_resolved": "26%"}, "mean bond length": {"bar": "missed, with an error in a change of 2.7% among films, against a bar of 2% and 22% for predicting no change", "least_change_taken_as_resolved": "4%"}, "mean coordination number": {"bar": "missed, with an error in a change of 13% (15% among films), against a bar of 10% and 69% for predicting no change", "least_change_taken_as_resolved": "17%"}}}, "density_g_per_cm3": {"mean": 4.087, "standard_error": 0.042, "cells": 6}, "youngs_modulus_gpa": {"mean": 102.835, "standard_error": 6.714, "cells": 6}, "refractive_index": {"mean": 2.274, "standard_error": 0.033, "cells": 4}, "static_dielectric_constant": {"mean": 26.928, "standard_error": 1.613, "cells": 4}, "tauc_gap_ev": {"mean": 4.082, "standard_error": 0.071, "cells": 4}, "mean_coordination": {"mean": 5.565, "standard_error": 0.064, "cells": 6}, "mean_bond_length_angstrom": {"mean": 1.971, "standard_error": 0.007, "cells": 6}, "formation_energy_ev_per_atom": {"mean": -3.201, "standard_error": 0.008, "cells": 6}, "reuss_lower_bound_on_youngs_modulus_gpa": 85.406, "neighbours": {"La": {"O": {"number": 8.1, "median_distance_angstrom": 2.557}}, "Nb": {"O": {"number": 5.684, "median_distance_angstrom": 1.967}}, "O": {"La": {"number": 0.202, "median_distance_angstrom": 2.557}, "Nb": {"number": 0.54, "median_distance_angstrom": 1.967}, "Si": {"number": 0.12, "median_distance_angstrom": 1.625}, "Ti": {"number": 1.822, "median_distance_angstrom": 1.93}}, "Si": {"O": {"number": 4.0, "median_distance_angstrom": 1.625}}, "Ti": {"O": {"number": 5.481, "median_distance_angstrom": 1.93}}}, "spectrum": {"note": "Near and below the gap it includes the defect states that so fast a quench leaves.", "photon_energy_ev": [3.1, 3.6, 4.1, 4.6, 5.1, 5.6, 6.1, 6.6, 7.1], "epsilon_2": [0.0, 0.0, 0.09, 1.154, 3.789, 6.005, 6.429, 5.964, 5.524]}, "notes_on_the_results": {"remarks": ["HSE06's highest filled and lowest empty levels at Γ, which may be a defect's, lie 4.18, 3.84, 3.97, 4.08 eV apart in the cells. It puts the six levels on each side of the gap 1.15 eV further apart, on average, than r²SCAN does.", "Tauc's line is fitted to the cells' mean r²SCAN spectrum of independent electrons, raised by that much, where α is 30,000 to 200,000 cm⁻¹. α first reaches 10,000 cm⁻¹ at 4.15 eV and 100,000 cm⁻¹ at 4.65 eV.", "The cells' own indices are 2.202, 2.345, 2.238, 2.307, and those cells' mean density is 4.073 g/cm³."]}, "run_times": ["melt and quench on the learned potential PET-MAD-S 1.6 (with VASP's single points, to correct its pressure), 6 runs (98 to 102 atoms): 6,715 to 9,488 s each on 4 vCPUs (AMD EPYC).", "r²SCAN+rVV10 relaxation in VASP, 6 runs (98 to 102 atoms): 365 to 2,545 s each on 16 vCPUs (AMD EPYC, Intel Xeon).", "r²SCAN response to a field in VASP, 4 runs (98 to 102 atoms): 2,788 to 4,270 s each on 16 vCPUs (AMD EPYC).", "r²SCAN+rVV10 force constants in VASP, 4 runs (98 to 102 atoms): 871 to 1,372 s each on 16 vCPUs (AMD EPYC, Intel Xeon).", "r²SCAN+rVV10 elastic constants in VASP, 6 runs (98 to 102 atoms): 1,378 to 2,549 s each on 16 vCPUs (AMD EPYC, Intel Xeon).", "HSE06 levels in VASP, 4 runs (98 to 102 atoms): 191 to 382 s each on 16 vCPUs (AMD EPYC, Intel Xeon).", "r²SCAN optical spectrum in VASP, 4 runs (98 to 102 atoms): 1,052 to 1,675 s each on 16 vCPUs (AMD EPYC).", "r²SCAN response to a field in VASP (again, by damped steps, as the Born charges had missed their sum rule) (99 atoms): 6,082 s on 16 vCPUs (AMD EPYC)."]}